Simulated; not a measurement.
{"formula": "Y2Co3Ge5", "space_group": "Ibam", "property": "magnetic ground state among collinear orders", "method": {"name": "r²SCAN", "program": "dft", "known_error": "On metals of V to Ni other than oxides and halides in our tests, it told rightly whether a magnet has a net moment or is an antiferromagnet in 82 of 96, made strong magnets' net moments 14% too large on average, and gave moments to 13 of 22 that have no magnetic order. Its competing phases and elements may have used one too. Put on one zero, their energies agreed within 0.13 meV per atom in nine of ten, but about one magnetic run in fifty ended in another state."}, "notes": ["The moments are spins alone, and a site's is that within a sphere whose radius is about 0.4 of its atom's shortest bond.", "A label such as Co1 counts that element's sites, in the structure's order.", "Moments that are too large can reverse the polarisation's sign, as they do in iron.", "In our tests r²SCAN made most magnetic metals' net moments too large, a few by over half. A weak moment can be several times too large, and even a large one may not be real."], "caution": "Some of these results are doubtful; see the notes after them.", "structure": {"cell": {"a": 9.609, "b": 11.604, "c": 5.775}, "sites": [["Y", "8j", 0.2345, 0.3639, 0], ["Co", "4a", 0, 0, 0.25], ["Co", "8j", 0.1056, 0.639, 0], ["Ge", "4b", 0.5, 0, 0.25], ["Ge", "8g", 0, 0.2282, 0.25], ["Ge", "8j", 0.1632, 0.0948, 0]], "relaxed_in": "r²SCAN", "starting_structure": "a calculated one from the Materials Project"}, "values": {"magnetic_order": "ferromagnetic", "kind_of_order_is_decided_in_this_method": true, "net_moment_μB_per_formula_unit": 0.89, "magnetisation_T": 0.065, "site_moments_μB": {"Co1": 0.93, "Co2": 0.06}, "spin_polarisation_at_fermi_level_percent": -9, "list_of_orders": [{"order": "parallel spins", "energy_meV_per_magnetic_atom": 0}, {"order": "spins opposed in none of the Co1–Co1 pairs at 2.89 Å and half at 7.53 Å", "energy_meV_per_magnetic_atom": 6.8}, {"order": "spins opposed in none of the Co1–Co1 pairs at 2.89 Å and 3/4 at 7.53 Å", "energy_meV_per_magnetic_atom": 12.7}, {"order": "spins opposed in none of the Co1–Co1 pairs at 2.89 Å and all at 7.53 Å", "energy_meV_per_magnetic_atom": 19.9}, {"order": "spins opposed in all of the Co1–Co1 pairs at 2.89 Å and none at 7.53 Å", "energy_meV_per_magnetic_atom": 75}]}, "ground_state": {"method": "r²SCAN", "program": "dft", "energy_above_hull_meV_per_atom": 0}, "notes_on_the_results": {"notes": ["By their coarse meshes of k-points, the list's energies can be several meV off.", "The polarisation is averaged over about 0.1 eV, and is negative since it favours the minority spin.", "The crystal's relaxation began in space group C2/c with 20 atoms in the primitive cell, and ended within 0.03 Å of the higher symmetry of space group Ibam.", "This is the lowest state found from nine collinear starts. The list's distances and energies, per magnetic atom, are from rougher runs with fewer k-points, on the structure relaxed from parallel spins. With the two compared states relaxed and with the full k-points, the best other state lies 6.0 meV per magnetic atom higher. The list leaves out further states, from +47 up. The atoms that count as magnetic here are 1/3 of the Co."]}}